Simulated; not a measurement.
{"formula": "SnGe4Te5", "space_group": "Immm", "property": "Bader charges", "method": {"name": "r²SCAN+rVV10, with Bader's analysis of the density", "program": "our DFT code", "known_error": "In our tests on over 100 crystals, our DFT code's and VASP's mean charges of an element differed by 0.01 e in the median, and by about 0.3 e at most, in perchlorates, where our DFT code's match a calculation with all the electrons."}, "notes": ["Sites are numbered by element in the order of the structure's list, and are given only where an element's atoms differ by 0.05 e or more.", "A Bader charge is not an oxidation state: in a salt it's usually smaller, and in an alloy it also counts how the atoms share the space.", "Our own script averages the atoms' charges, and gives any maximum of the density on a bond between two like atoms of a non-metal or metalloid to those atoms.", "Electrons between the atoms, as in an electride, count as an atom's unless the density has a maximum there.", "The values leave out spin–orbit coupling."], "caution": "The crystal's structure or ground state is in some doubt; see the notes after the results.", "values": {"mean_charges_e": {"Sn": 0.68, "Ge": 0.43, "Te": -0.48}, "charges_of_unlike_sites_e": {"Te1": -0.52, "Te2": -0.51, "Te3": -0.44}, "mean_basin_volumes_Å3": {"Sn": 23.9, "Ge": 20.5, "Te": 33.4}}, "structure": {"cell": {"a": 4.251, "b": 6.021, "c": 21.315}, "sites": [["Sn", "2a", 0, 0, 0], ["Ge", "4i", 0, 0, 0.2018], ["Ge", "4i", 0, 0, 0.3983], ["Te", "2d", 0.5, 0, 0.5], ["Te", "4j", 0.5, 0, 0.1064], ["Te", "4j", 0.5, 0, 0.3014]], "relaxed_in": "r²SCAN+rVV10", "starting_structure": "a calculated one from the Alexandria database"}, "ground_state": {"method": "r²SCAN+rVV10", "program": "our DFT code", "energy_above_hull_meV_per_atom": 51, "magnetic_order": "none"}, "notes_on_the_results": {"notes": ["The remaining notes are on the crystal's structure and ground state.", "The ground state's bands, in r²SCAN+rVV10, touch or overlap only slightly, and that functional can close a real gap."]}, "run_times": {"this_property": ["Our DFT code, r²SCAN+rVV10 single point with Bader charges (10 atoms, 200 k-points): 41 s on 4 vCPUs (AMD EPYC)."]}}